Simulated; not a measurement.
{"formula": "BaCaSi", "space_group": "P4/nmm", "property": "dielectric response", "method": {"name": "r²SCAN perturbation theory, at 0 K", "program": "dft", "known_error": "In our tests against measurements, in r²SCAN, electronic permittivities were typically 5% off (81 crystals)."}, "caution": "Some of these results are doubtful; see the notes after them.", "values": {"static_permittivity": null, "electronic_permittivity": null, "ionic_permittivity": null, "refractive_index": null, "principal_refractive_indices": null, "birefringence": null, "reflectance_below_the_gap": null, "electronic_polarisability_Å3_per_formula_unit": null, "static_permittivity_tensor": null, "electronic_permittivity_tensor": null, "born_charges_e": null, "infrared_active_frequencies_cm-1": null, "permittivity_that_each_adds": null, "other_optical_frequencies_cm-1": null, "highest_polar_longitudinal_frequency_cm-1": null}, "structure": {"origin_choice": 2, "cell": {"a": 5.058, "c": 7.921}, "sites": [["Ba", "2c", 0.25, 0.25, 0.3632], ["Ca", "2a", 0.75, 0.25, 0], ["Si", "2c", 0.25, 0.25, 0.7825]], "relaxed_in": "r²SCAN", "starting_structure": "a calculated one from the Alexandria database"}, "ground_state": {"method": "r²SCAN", "program": "dft", "energy_above_hull_meV_per_atom": 0, "magnetic_order": "none"}, "notes_on_the_results": {"notes": ["The numbers that follow are only as calculated, and are too unsure to count as results. In r²SCAN the least direct gap is only 0.21 eV, under our limit of 0.3 eV, below which the response to a field may not be converged.", "Electronic permittivity ε∞, with the ions held: 16.18 in the plane of a and b and 13.85 along c, with a mean of 15.41. Well below the gap and above the vibrations, the mean gives a refractive index of 3.925, and the birefringence is 0.301, with the lower index for a field along c. The least direct gap is only 0.21 eV in r²SCAN, whose gaps are usually too narrow, so the electronic permittivity and the figures that grow with it may be too large. In our tests r²SCAN's ε∞ was 7% above measurement in GaAs, but 29% in Cu₂O, whose band edge has d states.", "Born charges in e, as means over directions: Ba +2.67, Ca +1.55, Si −4.22.", "Static permittivity, with the ions free and the cell held: 54.8 in the plane of a and b and 22.9 along c, with a mean of 44.1. Of the 28.7 that the ions add to the mean permittivity, 21.5 comes from the vibration at 54 cm⁻¹ (kinetic energy 36% Ca, 33% Ba and 31% Si) and 4.28 from that at 207 cm⁻¹ (55% Si and 45% Ca). The polar vibrations' mean frequency, weighted by what each adds and taken over inverse squares, is 62 cm⁻¹.", "Optical vibrations at Γ, without the longitudinal shift, in cm⁻¹: 54* (×2), 66 (×2), 88, 143, 154*, 159 (×2), 207* (×2), 221*, 223 (×2), 231. Those marked * are infrared-active. The lowest optical vibration's kinetic energy is 36% Ca, 33% Ba and 31% Si, and the highest one's 100% Si. With the field that a long polar wave brings, the highest frequency in any direction is 265 cm⁻¹, and that vibration's kinetic energy is 72% Si and 27% Ca.", "The remaining notes are on the crystal's structure and ground state.", "In r²SCAN, a gap as narrow as this crystal's is often half the real one, or less."]}, "run_times": {"this_property": ["r²SCAN DFPT Γ-point phonons, permittivity and Born charges with their ground state (6 atoms, 192 k-points, 1,280-point k-mesh for the density and further k-points of its own for the field's response): 38 s on 16 vCPUs (AMD EPYC).", "r²SCAN DFPT Γ-point phonons with their ground state (6 atoms, 720 k-points): 64 s on 16 vCPUs (Intel Xeon).", "Together these used 27 vCPU-minutes."]}}